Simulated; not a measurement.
{"formula": "Zn4InGaO7", "space_group": "P6_3/mmc", "property": "effective masses", "method": {"name": "r²SCAN without spin–orbit coupling or phonons, as the bare bands' conductivity masses, averaged over each edge's carriers at 300 K", "program": "The DFT code and BoltzTraP2 26.3.1"}, "notes": ["A carrier's mass is the harmonic mean over directions.", "The distance to the next band is the least at one k-point, among the states within 0.1 eV of the edge.", "Spin–orbit coupling on its heavy atoms can change the masses markedly.", "Values are capped at 50 mₑ. A heavier mass is only rough, and the interpolation's noise can make it far too light.", "The remaining notes are on the crystal's structure and ground state.", "The gap of an oxide of Zn, Cd, In or tetravalent Sn in r²SCAN is often half the real one."], "caution": "Some of these results are doubtful; see the notes after them.", "values": {"electron_mass_mₑ": 0.23, "electron_masses_by_direction_mₑ": {"in the ab plane": 0.23, "along c": 0.23}, "electron_density_of_states_mass_mₑ": 0.23, "effective_density_of_conduction_states_at_300_K_per_cm3": 2.7e+18, "conduction_bottom_at": "Γ", "distance_to_the_next_conduction_band_eV": 0.14, "hole_mass_mₑ": 2.4, "hole_masses_by_direction_mₑ": {"in the ab plane": 1.6, "along c": "over 50"}, "hole_density_of_states_mass_mₑ": 4.6, "effective_density_of_valence_states_at_300_K_per_cm3": 2.5e+20, "valence_top_at": "Γ", "distance_to_the_next_valence_band_eV": 0.0}, "structure": {"cell": {"a": 3.279, "c": 32.831}, "sites": [["Zn", "4e", 0, 0, 0.1713], ["Zn", "4f", "1/3", "2/3", 0.0928], ["In", "2a", 0, 0, 0], ["Ga", "2c", "1/3", "2/3", 0.25], ["O", "2b", 0, 0, 0.25], ["O", "4e", 0, 0, 0.1114], ["O", "4f", "1/3", "2/3", 0.0331], ["O", "4f", "1/3", "2/3", 0.19]], "relaxed_in": "r²SCAN", "starting_structure": "a calculated one from the Materials Project"}, "ground_state": {"method": "r²SCAN", "program": "dft", "energy_above_hull_meV_per_atom": 13, "magnetic_order": "none"}, "notes_on_the_results": {"notes": ["Holes, whose edge lies at Γ: 1.61 mₑ in the ab plane and 61 along c, with a harmonic mean of 2.38. Their density-of-states mass, with all bands and valleys, is 4.61 mₑ. Two bands meet at the edge.", "The gap of these bands, 1.54 eV, is well under HSE06's with spin–orbit coupling, 2.77, so a light band's mass is probably too light."], "on_the_method": {"known_error": "These bands' gap is far from HSE06's, which our tests don't cover, and a light band's mass can then be off by a factor of two or more."}}, "run_times": {"this_property": ["r²SCAN single point with band energies, 5 runs (26 atoms, 49 k-points): from 7 s (bands at 42 k-points) to 76 s (bands at 320 k-points) on 16 vCPUs, summing to 2.5 min.", "r²SCAN single point with band energies (26 atoms, 49 k-points, bands at 20 k-points): 21 s on 4 vCPUs (Intel Xeon).", "BoltzTraP2, band interpolation and Boltzmann transport (26 atoms, 16 bands, 105 irreducible k-points): 44 s on 4 vCPUs (AMD EPYC).", "Together these used 44 vCPU-minutes."]}}